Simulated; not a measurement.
{"formula": "Y3Pt4Ga2", "space_group": "C2/m", "property": "Bader charges", "method": {"name": "r²SCAN, with Bader's analysis of the density", "program": "our DFT code", "known_error": "In our tests on over 100 crystals, our DFT code's and VASP's mean charges of an element differed by 0.01 e in the median, and by about 0.3 e at most, in perchlorates, where our DFT code's match a calculation with all the electrons."}, "notes": ["Sites are numbered by element in the order of the structure's list, and are given only where an element's atoms differ by 0.05 e or more.", "A Bader charge is not an oxidation state: in a salt it's usually smaller, and in an alloy it also counts how the atoms share the space.", "Our own script averages the atoms' charges, and gives any maximum of the density on a bond between two like atoms of a non-metal or metalloid to those atoms.", "Electrons between the atoms, as in an electride, count as an atom's unless the density has a maximum there.", "The values leave out spin–orbit coupling."], "values": {"mean_charges_e": {"Y": 1.81, "Pt": -1.49, "Ga": 0.26}, "charges_of_unlike_sites_e": {"Y1": 1.87, "Y2": 1.78, "Pt1": -1.54, "Pt2": -1.43}, "mean_basin_volumes_Å3": {"Y": 14.7, "Pt": 26.1, "Ga": 15.3}}, "structure": {"cell": {"a": 10.621, "b": 4.315, "c": 8.6, "beta": 114.71}, "sites": [["Y", "2a", 0, 0, 0], ["Y", "4i", 0.3603, 0, 0.3067], ["Pt", "4i", 0.0844, 0, 0.4108], ["Pt", "4i", 0.2837, 0, 0.9271], ["Ga", "4i", 0.3398, 0, 0.6712]], "relaxed_in": "r²SCAN", "starting_structure": "a calculated one from the Alexandria database"}, "ground_state": {"method": "r²SCAN", "program": "our DFT code", "energy_above_hull_meV_per_atom": 27, "magnetic_order": "none"}, "run_times": {"this_property": ["Our DFT code, r²SCAN single point with Bader charges (9 atoms, 525 k-points): 14 s on 16 vCPUs (AMD EPYC)."]}}